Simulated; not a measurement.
{"title": "On NiCl₂(10-14) with one added NiCl₂ unit, one Ni atom takes 2 OCH₃ in exchange for the surface's halide", "sort": "ligand exchange", "process": "A model of a step in thermal atomic layer etching. Materials and reagents are varied systematically, so this pair needn't be a known or workable etch.", "surface": "NiCl₂(10-14) with one added NiCl₂ unit. The reacting atom is the added Ni. As prepared it has 4 Cl as neighbours, of which 1 Cl is terminal. But the starting surface here is a rebuilt form that a search found, 0.07 eV below the prepared one in r²SCAN+rVV10, in which the Ni atom has moved 2.9 Å and has 4 Cl as neighbours.", "notation": "Each energy is that of its equation's right side less the left, so it's negative where energy is released. What isn't in square brackets is a gas.", "series": [{"series": "On chlorides, heavier halides and chlorinated surfaces, a metal atom takes 2 OCH₃ in exchange for the surface's halide", "what_changes": "the surface", "here": "NiCl₂(10-14) with one added NiCl₂ unit"}, {"series": "On NiCl₂(10-14) with one added NiCl₂ unit, one Ni atom takes 2 of an anionic ligand in exchange for the surface's halide", "what_changes": "the ligand", "here": "OCH₃"}, {"series": "On NiCl₂(10-14) with one added NiCl₂ unit, one Ni atom takes one OCH₃ after another", "what_changes": "their number", "here": 2}, {"series": "On chlorides, heavier halides and chlorinated surfaces, a metal atom takes as many OCH₃ as its valence", "what_changes": "the surface", "here": "NiCl₂(10-14) with one added NiCl₂ unit"}], "method": {"slab": "The slab was cut from the crystal, at r²SCAN+rVV10's lattice, as a stoichiometric and nonpolar one whose ending the learned potential PET-MAD chose. Both its sides were relaxed in r²SCAN+rVV10 before its lowest atoms were held. One formula unit was then put on top, in the lowest place that the potential found, as a model of a rough surface. Its ions start in high spin, all parallel. The searches for lower electronic states keep that order, and no Hubbard U is used. For this record DFT relaxed all but the 18 held atoms of the slab's 75 (Ni₂₅Cl₅₀), in a periodic cell of 12.48 by 12.48 Å at 112° (1.44 nm²) that is 30 Å high.", "dft": "Plane-wave PAW DFT in our DFT code, with a cutoff of 570 eV (around which the plane waves fade out), the Γ point alone, Gaussian smearing of 0.02 eV and a dipole correction. Each gas is one molecule in a box, at the same cutoff. Structures were converged on r²SCAN+rVV10's own forces, to 0.03 eV/Å unless a doubt says otherwise, by our optimiser, in which a learned potential only chooses the next point. Each energy is then a single point with a search for lower electronic states, magnetic ones included. The values in HSE06-D3(BJ), rev-vdW-DF2, RPBE and ωB97M-V are such single points on r²SCAN+rVV10's structures, and not those methods' own minima or saddles. RPBE has no dispersion term, so can put a state that dispersion binds, as it does a large adsorbed molecule, far too high.", "search": "Each changed surface was searched with the potential PET-MAD-S 1.6, learned from r²SCAN without spin, with D3(BJ) added, in 240 to 480 relaxations from random starts, short hot dynamics, ligands placed anew and hops of anions. That potential was shown Mg in place of Ni, and Zn for the reacting atom. The lowest forms were then annealed and ranked again by a second learned potential, for further starts. Only forms in which every ligand is whole and bonded to the reacting atom, and no other metal atom has moved by over 1.6 Å, were counted. Those counts include a deeper search, from new starts and with more moves of anions, for the surface with 2 OCH₃ on its Ni atom and 2 Cl fewer and the surface without its Ni atom and 2 Cl. The vacancy was also searched without the limit on moves, which gained 0.1 eV at most. More starts were then made from these states' forms and their relatives' (with other ligands, or more or fewer, on this slab or a like one), and most were first relaxed and ranked with a second learned potential. Such a start led DFT to the given form of [the starting surface]. This record's counts and times leave out that ranking, and the starts that weren't kept. Molecules' shapes and spins were searched with the learned potential OrbMol-v2. DFT relaxed the lowest one or few of each, and its own lowest is given. A lower form may exist.", "crystal": "The bulk crystal is NiCl₂ in the space group R-3m, relaxed in r²SCAN+rVV10, with a 7×7×7 mesh of k-points. It starts as a ferromagnet, and its largest moment in μB ends at 1.7 in HSE06-D3(BJ), 1.5 in RPBE, 1.4 in rev-vdW-DF2, 1.6 in r²SCAN+rVV10 and 1.7 in ωB97M-V."}, "known_errors": ["This sort missed our check against the temperatures at which chlorosilanes and TiCl₄ begin to etch fluoride powders, which tests only an order. Over 17 cases, the energy of an atom's whole removal from one flat face in r²SCAN+rVV10 put 28 of 38 like pairs (74%) in the measured order, where the mark was 75% and chance gives 50%. Those cases rest on seven slabs, and no other ligand or sort of surface was tested.", "A search with twice the effort and another seed led DFT to a form of one of the changed surfaces over 0.1 eV lower in 11 of 46 repeated cases (by up to 1.33 eV). Those repeats were made without any deeper search. On halides, slabs with 1.5 to 2.1 times the atoms changed 12 cases' energies by 0.076 eV on average (2.1% of their mean size), and by at most 0.22. VASP, on the same structures and where it found the same total moments, changed 26 cases' energies by 0.035 eV on average (1.3% of their mean size), and by at most 0.18. A finer k-mesh changed 24 cases' energies by 0.007 eV on average (0.2% of their mean size), and by at most 0.08.", "With two or more ligands on the atom, one search alone can miss a far lower form. ", "Molecules and crystals passed our check of the changes between like cases, against measured or tabulated enthalpies, which include the vibrations that these energies lack. r²SCAN+rVV10's mean errors, with their shares of the enthalpies' mean size, were 0.17 eV (5%) for 19 sublimations of halides, 0.10 eV (9%) for 13 gaseous dimers and adducts, 0.31 eV (33%) for 9 gas reactions that each exchange two to four F for Cl (half of it from InF₃ alone) and 0.33 eV (35%) for 4 reactions that form gaseous acetylacetonates. In the first two groups its values mostly lie above the enthalpies. On r²SCAN+rVV10's structures the four shares were 4, 8, 50 and 52% in HSE06-D3(BJ); 11, 10, 39 and 46% in rev-vdW-DF2; 43, 42, 41 and 53% in RPBE; 4, 5, 35 and 24% in ωB97M-V.", "Energies are electronic ones, extrapolated to no smearing, with no zero-point, thermal or entropy terms and no spin–orbit coupling. They hold for this slab and coverage, and the slab's size wasn't varied for this case.", "These are differences between minima. No barrier was calculated, nor any decomposition of the ligands, and each gas is the one written molecule, though some would condense or form larger ones."], "values": [{"quantity": "energy to take up the last ligand from its acid", "definition": "[the surface with 1 OCH₃ on its Ni atom and 1 Cl fewer] + CH₃OH → [the surface with 2 OCH₃ on its Ni atom and 2 Cl fewer] + HCl", "eV": {"r²SCAN+rVV10": 0.3, "HSE06-D3(BJ)": 0.44, "rev-vdW-DF2": 0.27, "RPBE": 0.46}, "agreement": "The 3 methods with dispersion agree on the sign, and span 0.17 eV, or 57% of r²SCAN+rVV10's value. RPBE, without dispersion, has the same sign as r²SCAN+rVV10."}, {"quantity": "energy for the atom to leave with its ligands", "definition": "[the surface with 2 OCH₃ on its Ni atom and 2 Cl fewer] → [the surface without its Ni atom and 2 Cl] + Ni(OCH₃)₂", "eV": {"r²SCAN+rVV10": 2.38, "HSE06-D3(BJ)": 2.19, "rev-vdW-DF2": 1.66, "RPBE": 0.49, "ωB97M-V": 2.5}, "agreement": "The 4 methods with dispersion agree on the sign, and span 0.84 eV, or 35% of r²SCAN+rVV10's value. RPBE, without dispersion, has the same sign as r²SCAN+rVV10."}, {"quantity": "energy for the atom to leave as its plain halide", "definition": "[the starting surface] → [the surface without its Ni atom and 2 Cl] + NiCl₂", "eV": {"r²SCAN+rVV10": 1.54, "HSE06-D3(BJ)": 1.44, "rev-vdW-DF2": 1.03, "ωB97M-V": 1.49}}, {"quantity": "energy of the whole removal from this site", "definition": "[the starting surface] + 2 CH₃OH → [the surface without its Ni atom and 2 Cl] + Ni(OCH₃)₂ + 2 HCl", "eV": {"r²SCAN+rVV10": 2.95, "HSE06-D3(BJ)": 3.0, "rev-vdW-DF2": 2.12, "RPBE": 1.4, "ωB97M-V": 3.08}, "agreement": "The 4 methods with dispersion agree on the sign, and span 0.96 eV, or 33% of r²SCAN+rVV10's value. RPBE, without dispersion, has the same sign as r²SCAN+rVV10."}, {"quantity": "energy of the whole removal from the bulk crystal", "definition": "[one Ni atom's share of the bulk crystal] + 2 CH₃OH → Ni(OCH₃)₂ + 2 HCl", "eV": {"r²SCAN+rVV10": 4.02, "HSE06-D3(BJ)": 4.12, "rev-vdW-DF2": 3.12, "RPBE": 2.16, "ωB97M-V": 4.2}, "agreement": "The 4 methods with dispersion agree on the sign, and span 1.08 eV, or 27% of r²SCAN+rVV10's value. RPBE, without dispersion, has the same sign as r²SCAN+rVV10."}], "notes": ["With 2 OCH₃, a form with a ligand on a neighbouring atom may lie lower.", "In rev-vdW-DF2 a slab has next to no gap where r²SCAN+rVV10 gives it one, so those values are less sure.", "rev-vdW-DF2's values are less sure, since the program warned of the surface with 1 OCH₃ on its Ni atom and 1 Cl fewer (lower energy magnetic state).", "RPBE's values are less sure, since the program warned of the starting surface and the surface with 1 OCH₃ on its Ni atom and 1 Cl fewer (lower energy magnetic state)."], "states": {"about": "All of these are r²SCAN+rVV10's, unless a key names another method. An atom's number is its place in the cell, and a bonded neighbour is any atom within about 1.3 times the sum of the covalent radii. Atoms' moments are Hirshfeld's. A slab's gap and edges are those of the whole thin slab at its k-points, surface states and underside included, so they aren't the material's own. Where a molecule has no bound empty level, its LUMO is a state of its box. The dipole is the whole cell's, and is positive where its positive end is on top. Numbers differ from state to state. Positions are those of the reacting atom, its ligands and their bonded neighbours, or of the atoms around a vacancy, with the vacuum along +z.", "each": [{"state": "the starting surface", "formula": "Ni₂₅Cl₅₀", "other_starts_relaxed_by_dft_lie_higher_by_eV": [0.07], "bonded_neighbours_Å": {"Ni73": "Cl74 2.17, Cl75 2.17, Cl66 2.31, Cl57 2.39"}, "bonds_that_tie_it_to_the_surface_Å": {"Ni73": [2.17, 2.17, 2.31, 2.39]}, "bader_charges_e": {"Ni73": 1.08}, "moments_muB": {"cell": 50.0, "Ni73": 1.66, "sizes on the other Ni": "1.59 to 1.62"}, "gap_eV": {"r²SCAN+rVV10": 1.29, "HSE06-D3(BJ)": 3.14}, "band_edges_from_the_vacuum_eV": {"r²SCAN+rVV10": {"highest_filled": -6.88, "lowest_empty": -5.59}, "HSE06-D3(BJ)": {"highest_filled": -7.68, "lowest_empty": -4.53}}, "dipole_e_Å": -0.1, "positions_Å": "Cl57 4.58 16.04 13.82; Cl66 2.78 13.38 14.08; Ni73 3.72 14.78 15.66; Cl74 5.49 13.60 16.13; Cl75 1.97 15.98 16.12"}, {"state": "the surface with 1 OCH₃ on its Ni atom and 1 Cl fewer", "formula": "Ni₂₅CH₃OCl₄₉", "other_starts_relaxed_by_dft_lie_higher_by_eV": [0.0, 0.0, 0.0, 0.0], "bonded_neighbours_Å": {"Ni72": "O75 1.95, Cl73 2.13, Cl74 2.13"}, "bonds_that_tie_it_to_the_surface_Å": {"Ni72": [2.13, 2.13]}, "ligands'_bonds_to_metal_atoms_Å": ["OCH₃: O75–Ni22 2.09, O75–Ni23 2.09, O75–Ni72 1.95"], "rise_from_its_starting_place_Å": 0.45, "bader_charges_e": {"Ni72": 1.08, "O75": -1.14, "sum over the ligands": -0.56}, "moments_muB": {"cell": 50.0, "Ni72": 1.61, "O75": 0.21, "sizes on the other Ni": "1.59 to 1.62"}, "gap_eV": {"r²SCAN+rVV10": 1.16, "HSE06-D3(BJ)": 2.97}, "dipole_e_Å": 0.21}, {"state": "the surface with 2 OCH₃ on its Ni atom and 2 Cl fewer", "formula": "Ni₂₅C₂H₆O₂Cl₄₈", "other_starts_relaxed_by_dft_lie_higher_by_eV": [0.0, 0.0, 0.38], "bonded_neighbours_Å": {"Ni71": "O79 1.79, O74 1.97, Cl72 2.12"}, "bonds_that_tie_it_to_the_surface_Å": {"Ni71": [2.12]}, "ligands'_bonds_to_metal_atoms_Å": ["OCH₃: O74–Ni22 2.11, O74–Ni23 2.06, O74–Ni71 1.97", "OCH₃: O79–Ni22 2.01, O79–Ni71 1.79"], "rise_from_its_starting_place_Å": 0.4, "bader_charges_e": {"Ni71": 1.1, "O74": -1.14, "O79": -1.13, "sum over the ligands": -1.09}, "moments_muB": {"cell": 50.0, "Ni71": 1.58, "O74": 0.21, "O79": 0.21, "sizes on the other Ni": "1.59 to 1.63"}, "gap_eV": {"r²SCAN+rVV10": 1.62, "HSE06-D3(BJ)": 3.4}, "band_edges_from_the_vacuum_eV": {"r²SCAN+rVV10": {"highest_filled": -6.15, "lowest_empty": -4.53}, "HSE06-D3(BJ)": {"highest_filled": -6.92, "lowest_empty": -3.52}}, "dipole_e_Å": 0.48, "positions_Å": "Ni22 2.26 15.73 13.79; Ni23 5.15 13.78 13.79; Ni71 3.49 14.45 16.06; Cl72 5.48 13.77 16.31; O74 3.15 13.87 14.21; C75 2.35 12.68 14.07; H76 2.23 12.47 13.01; H77 2.84 11.83 14.55; H78 1.36 12.85 14.51; O79 2.32 15.78 15.80; C80 2.08 16.92 16.61; H81 1.05 17.24 16.48; H82 2.24 16.67 17.66; H83 2.75 17.74 16.32"}, {"state": "CH₃OH", "formula": "CH₄O", "bonded_neighbours_Å": {"H1": "O2 0.96"}, "bader_charges_e": {"H1": 0.56, "O2": -1.11}}, {"state": "HCl", "formula": "HCl", "bonded_neighbours_Å": {"H1": "Cl2 1.28"}, "bader_charges_e": {"H1": 0.29, "Cl2": -0.29}}, {"state": "the surface without its Ni atom and 2 Cl", "formula": "Ni₂₄Cl₄₈", "other_starts_relaxed_by_dft_lie_higher_by_eV": [0.0], "bonded_neighbours_Å": {"Cl57": "Ni16 2.41, Ni22 2.41, Ni23 2.41", "Cl65": "Ni22 2.30, Ni23 2.30", "Ni22": "Cl64 2.30, Cl65 2.30, Cl46 2.32, Cl55 2.41, Cl57 2.41", "Ni23": "Cl60 2.30, Cl65 2.30, Cl48 2.32, Cl72 2.41, Cl57 2.41", "Cl72": "Ni19 2.41, Ni23 2.41, Ni24 2.41", "Ni24": "Cl60 2.30, Cl61 2.30, Cl58 2.32, Cl72 2.41, Cl59 2.41", "Ni19": "Cl53 2.38, Cl50 2.39, Cl51 2.39, Cl58 2.39, Cl48 2.39, Cl72 2.41"}, "moments_muB": {"cell": 48.0, "sizes on the other Ni": "1.59 to 1.62"}, "gap_eV": {"r²SCAN+rVV10": 1.77, "HSE06-D3(BJ)": 3.66}, "dipole_e_Å": -0.01, "positions_Å": "Ni19 12.09 2.51 11.15; Ni22 6.80 3.92 13.48; Ni23 9.66 1.99 13.48; Ni24 12.52 0.06 13.48; Cl57 9.17 4.35 13.55; Cl65 7.41 1.73 13.86; Cl72 12.03 2.42 13.55"}, {"state": "Ni(OCH₃)₂", "formula": "NiC₂H₆O₂", "other_starts_relaxed_by_dft_lie_higher_by_eV": [0.11, 0.47], "bonded_neighbours_Å": {"Ni1": "O2 1.69, O7 1.69"}, "bader_charges_e": {"Ni1": 1.02, "O2": -1.14, "O7": -1.14}, "moments_muB": {"molecule": 2.0, "Ni1": 1.38, "O2": 0.26, "O7": 0.26}, "homo_lumo_gap_eV": {"r²SCAN+rVV10": 2.1, "HSE06-D3(BJ)": 4.19}, "positions_Å": "Ni1 9.62 8.38 8.09; O2 10.89 7.27 7.96; C3 12.19 6.89 8.25; H4 12.72 6.63 7.33; H5 12.74 7.70 8.75; H6 12.20 6.02 8.91; O7 8.35 9.49 8.23; C8 7.03 9.84 8.00; H9 6.62 9.32 7.13; H10 6.41 9.60 8.87; H11 6.96 10.92 7.82"}, {"state": "NiCl₂", "formula": "NiCl₂", "bonded_neighbours_Å": {"Ni1": "Cl3 2.04, Cl2 2.04"}, "bader_charges_e": {"Ni1": 0.99, "Cl3": -0.49}, "moments_muB": {"molecule": 2.0, "Ni1": 1.55, "Cl2": 0.22, "Cl3": 0.22}}]}, "run_times": ["r²SCAN+rVV10 relaxation in our DFT code, with the learned potential PET-MAD choosing the steps, 14 runs (72 to 83 atoms): 136 to 1,911 s each on 16 vCPUs (AMD EPYC, Intel Xeon, Intel Xeon 6975P-C).", "r²SCAN+rVV10 single point in our DFT code, with a search for lower electronic states, 14 runs (72 to 83 atoms): 109 to 597 s each on 16 vCPUs (AMD EPYC, AMD EPYC 9755, Intel Xeon, Intel Xeon 6975P-C).", "search for low forms with the learned potential PET-MAD and D3(BJ), 7 runs (72 to 83 atoms): 688 to 1,322 s each on 16 vCPUs (AMD EPYC, Intel Xeon).", "search for low forms with the learned potential PET-MAD and D3(BJ) (75 atoms): 799 s on 32 vCPUs (AMD EPYC).", "rev-vdW-DF2 single point in our DFT code, with a search for lower electronic states, 4 runs (72 to 83 atoms): 93 to 314 s each on 16 vCPUs (AMD EPYC, AMD EPYC 9755).", "RPBE single point in our DFT code, with a search for lower electronic states, 4 runs (72 to 83 atoms): 63 to 120 s each on 16 vCPUs (AMD EPYC, AMD EPYC 9755, Intel Xeon 6975P-C).", "HSE06-D3(BJ) single point in our DFT code, with a search for lower electronic states, 3 runs (75 to 83 atoms): 23 to 28 s each on one H100.", "ωB97M-V single point in our DFT code, with a search for lower electronic states, 2 runs (75 to 83 atoms): 58 to 65 s each on one H100.", "anneals by molecular dynamics, and relaxations with a learned potential, and not DFT, 4 runs (72 to 83 atoms): 84 to 122 s each on one shared H100.", "search for a molecule's low forms with the learned potential OrbMol-v2, 4 runs (2 to 11 atoms): 9 to 24 s each on 8 vCPUs (AMD EPYC, Intel Xeon).", "r²SCAN+rVV10 relaxation of a molecule in our DFT code, with the learned potential OrbMol-v2 choosing the steps, 7 runs (2 to 11 atoms): 13 to 263 s each on 16 vCPUs (AMD EPYC, Intel Xeon).", "r²SCAN+rVV10 single point of a molecule in our DFT code, with a search for lower electronic states, 5 runs (2 to 11 atoms): 37 to 630 s each on 8 vCPUs (AMD EPYC, Intel Xeon).", "rev-vdW-DF2 single point of a molecule in our DFT code, with a search for lower electronic states, 3 runs (2 to 6 atoms): 20 to 54 s each on 8 vCPUs (AMD EPYC).", "RPBE single point of a molecule in our DFT code, with a search for lower electronic states, 3 runs (2 to 6 atoms): 9 to 25 s each on 8 vCPUs (AMD EPYC).", "HSE06-D3(BJ) single point of a molecule in our DFT code, with a search for lower electronic states, 2 runs (2 to 6 atoms): 17 to 24 s each on 8 vCPUs (AMD EPYC).", "ωB97M-V single point of a molecule in our DFT code, with a search for lower electronic states, 2 runs (2 to 6 atoms): 60 to 80 s each on 8 vCPUs (AMD EPYC).", "HSE06-D3(BJ) single point in our DFT code, with a search for lower electronic states (72 atoms): 20 s on one H200.", "ωB97M-V single point in our DFT code, with a search for lower electronic states (72 atoms): 67 s on one H200.", "r²SCAN+rVV10 single point of a molecule in our DFT code, with a search for lower electronic states (11 atoms): 122 s on 16 vCPUs (AMD EPYC).", "rev-vdW-DF2 single point of a molecule in our DFT code, with a search for lower electronic states (11 atoms): 37 s on 16 vCPUs (AMD EPYC).", "RPBE single point of a molecule in our DFT code, with a search for lower electronic states (11 atoms): 19 s on 16 vCPUs (AMD EPYC).", "HSE06-D3(BJ) single point of a molecule in our DFT code, with a search for lower electronic states (11 atoms): 93 s on 16 vCPUs (Intel Xeon).", "ωB97M-V single point of a molecule in our DFT code, with a search for lower electronic states (11 atoms): 770 s on 16 vCPUs (Intel Xeon).", "HSE06-D3(BJ) single point of a molecule in our DFT code, with a search for lower electronic states (3 atoms): 13 s on one H200.", "ωB97M-V single point of a molecule in our DFT code, with a search for lower electronic states (3 atoms): 22 s on one H200.", "r²SCAN+rVV10 single point of the bulk crystal in our DFT code, with a search for lower electronic states (3 atoms): 4 s on 16 vCPUs (AMD EPYC).", "rev-vdW-DF2 single point of the bulk crystal in our DFT code, with a search for lower electronic states (3 atoms): 5 s on 16 vCPUs (AMD EPYC).", "RPBE single point of the bulk crystal in our DFT code, with a search for lower electronic states (3 atoms): 4 s on 16 vCPUs (AMD EPYC).", "HSE06-D3(BJ) single point of the bulk crystal in our DFT code, with a search for lower electronic states (3 atoms): 46 s on 16 vCPUs (AMD EPYC).", "ωB97M-V single point of the bulk crystal in our DFT code, with a search for lower electronic states (3 atoms): 14 s on one H200."]}